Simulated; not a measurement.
{"material": "Pt(001) on PbWO₄(001) (scheelite structure)", "family": "metal films on oxides and halides", "design": {"metal": "Pt(001)", "substrate": "PbWO4(001)"}, "interface": "Pt(001) on PbWO₄(001) (scheelite structure)", "metal_structure": "fcc", "model": "A clean film on a clean face, at 0 K. It is strained to a common cell with at least six of its atoms to a layer, and never to a smaller one or a multiple of that, even where the two lattices match, so it usually meets the face at many different sites. The work of adhesion is the work to part them, or twice the metal's surface energy if that is less. The contact angle follows from it by the Young–Dupré equation.", "method": "r²SCAN+rVV10 with PAW at 450 eV, in the DFT code. The learned potential PET-MAD searched for the face's reconstruction and the film's placing, and DFT relaxed the lowest that it found, with the ceramic's lower half held and the film's outer layers rigid. There is no dipole correction. Each material's crystal and surface energy, and an insulator's band edges, were calculated once beforehand, and aren't among this design's timed runs.", "check_against_measurements": {"summary": "The work of adhesion was compared with published wetting, mostly read at second hand (Harding 1970, Ogino 1973, Li 1992, Gladkikh 2015, and others). Nearly all is of liquid drops, whose works were divided by 0.78, the median ratio of the liquids' measured tensions to the calculated surface energies. On 46 pairs, changes were 0.73 J/m² off, against 0.84 for predicting none, but changes of substrate alone were no better than predicting none, and Fe, Co and Ni on silica came out about 1 J/m² too low. So the least change is supported only for a change of metal. A single contact angle, fitted to all pairs, does better, at 0.60. Pairs that reacted in the laboratory were left out, though some are allowed here, such as Ti on MgO. The angle was not scored, and the height and the barrier are unchecked. Three pairs that were found later, on Y₂O₃ and BaTiO₃, were missed by 0.4 to 0.6 J/m², and leave those figures nearly as they are. Only 16 of the listed crystals were compared, so the rest are unchecked, as are films of Sb, Bi and compounds.", "properties": {"work of adhesion": {"bar": "missed, with an error in a change of 0.73 J/m² where at most 0.45 was allowed, and 73% of signs right where 80% were needed", "least_change_taken_as_resolved": "0.8 J/m²"}}, "failed": {"a work of adhesion's change between two substrates": "an error in a change of 0.68 J/m², against a bar of 0.45 and 0.60 for predicting no change"}}, "known_limit": "The work to part is the strained film's, while the metal's surface energy is the unstrained one. The contact angle, the cap on the work of adhesion and any interface energy therefore mix the two, and may be biased where the strain changes the film's area by over 5%, as it does in this cell. The size of that bias wasn't calculated.", "warnings": ["There is no Hubbard U, and no spin unless the metal is a magnet, so electrons that pass to the oxide's cations are poorly described.", "There is no spin–orbit coupling, which weakens the bonds of metallic bismuth, and lowers the conduction edge of a compound of lead or bismuth."], "work_of_adhesion_J_per_m2": 0.84, "work_to_part_J_per_m2": 0.84, "work_to_part_before_sides_relax_J_per_m2": 1.49, "work_to_part_by_PET_MAD_J_per_m2": 0.31, "given_back_as_sides_relax_J_per_m2": {"film": 0.08, "ceramic": 0.57}, "contact_angle_degrees": 132, "metal_surface_energy_J_per_m2": 2.5, "ceramic_surface_energy_mean_of_both_faces_J_per_m2": 0.52, "first_layer_above_highest_ceramic_atom_angstrom": 2.04, "first_layer_to_nearest_ceramic_atom": {"Pt–O": {"least_angstrom": 2.07, "mean_angstrom": 2.7, "film_atoms": 17, "film_atoms_near_the_least": 7, "near_means_within_angstrom": 0.35}, "Pt–Pb": {"least_angstrom": 2.82, "mean_angstrom": 3.52, "film_atoms": 17, "film_atoms_near_the_least": 5, "near_means_within_angstrom": 0.35}, "Pt–W": {"least_angstrom": 2.85, "mean_angstrom": 3.7, "film_atoms": 17, "film_atoms_near_the_least": 3, "near_means_within_angstrom": 0.35}}, "in_the_top_angstrom_of_a_cell_of_the_bare_face": "2 O and 1 Pb", "area_angstrom2": 118.9, "film_principal_strains": [-0.0472, -0.0472], "angle_as_laid_between_film_shortest_in_plane_bond_and_face_shortest_repeat_degrees": 14.0, "k_mesh": [3, 3, 1], "electron_barrier_with_HSE06_edges_eV": 2.32, "ceramic_HSE06_gap_on_its_mesh_eV": 4.36, "barrier_range_over_the_middle_atoms_eV": 0.5, "barrier_definition": "The bulk's HSE06 conduction edge, lined up on the electrostatic potential at the slab's middle atoms, less the slab's r²SCAN+rVV10 Fermi level. The range is the span of those atoms' line-ups. That span is between single sites of a thin, relaxed slab, and isn't the mean's error. In 173 test designs the innermost atoms alone moved the mean by at most about 0.25 eV.", "bulk_HSE06_and_r2SCAN_edges_seconds_on_16_CPUs": 376, "crystals": ["PbWO₄ is indexed in I41/a, with a = 5.452 Å, c = 11.933 Å, as DFT relaxed it. It started from the Crystallography Open Database's entry 9009813, which PET-MAD relaxed first."], "structure_relaxed_by_PET_MAD": {"cell_angstrom": [[10.905, 0.0, 0.0], [0.0, 10.905, 0.0], [0.0, 0.0, 30.2]], "elements": ["O", "O", "O", "O", "O", "O", "O", "O", "Pb", "Pb", "Pb", "Pb", "W", "W", "W", "W", "O", "O", "O", "O", "O", "O", "O", "O", "O", "O", "O", "O", "O", "O", "O", "O", "Pb", "Pb", "Pb", "Pb", "W", "W", "W", "W", "O", "O", "O", "O", "O", "O", "O", "O", "O", "O", "O", "O", "O", "O", "O", "O", "Pb", "Pb", "Pb", "Pb", "W", "W", "W", "W", "O", "O", "O", "O", "O", "O", "O", "O", "O", "O", "O", "O", "O", "O", "O", "O", "Pb", "Pb", "Pb", "Pb", "W", "W", "W", "W", "O", "O", "O", "O", "O", "O", "O", "O", "Pt", "Pt", "Pt", "Pt", "Pt", "Pt", "Pt", "Pt", "Pt", "Pt", "Pt", "Pt", "Pt", "Pt", "Pt", "Pt", "Pt", "Pt", "Pt", "Pt", "Pt", "Pt", "Pt", "Pt", "Pt", "Pt", "Pt", "Pt", "Pt", "Pt", "Pt", "Pt", "Pt", "Pt", "Pt", "Pt", "Pt", "Pt", "Pt", "Pt", "Pt", "Pt", "Pt", "Pt", "Pt", "Pt", "Pt", "Pt", "Pt", "Pt", "Pt", "Pt", "Pt", "Pt", "Pt", "Pt", "Pt", "Pt", "Pt", "Pt", "Pt", "Pt", "Pt", "Pt", "Pt", "Pt", "Pt", "Pt"], "positions_angstrom": [[0.745, 4.11, 5.5], [0.745, 9.562, 5.5], [6.197, 4.11, 5.5], [6.197, 9.562, 5.5], [4.527, 1.806, 5.535], [4.527, 7.258, 5.535], [9.979, 1.806, 5.535], [9.979, 7.258, 5.535], [2.811, 0.134, 6.462], [2.811, 5.586, 6.462], [8.264, 0.134, 6.462], [8.264, 5.586, 6.462], [0.048, 2.879, 6.525], [0.048, 8.331, 6.525], [5.5, 2.879, 6.525], [5.5, 8.331, 6.525], [1.441, 1.945, 7.264], [1.441, 7.398, 7.264], [6.894, 1.945, 7.264], [6.894, 7.398, 7.264], [4.336, 3.741, 7.633], [4.336, 9.194, 7.633], [9.789, 3.741, 7.633], [9.789, 9.194, 7.633], [4.264, 0.895, 8.341], [4.264, 6.348, 8.341], [9.716, 0.895, 8.341], [9.716, 6.348, 8.341], [1.381, 4.74, 8.387], [1.381, 10.192, 8.387], [6.834, 4.74, 8.387], [6.834, 10.192, 8.387], [2.777, 2.765, 9.351], [2.777, 8.217, 9.351], [8.23, 2.765, 9.351], [8.23, 8.217, 9.351], [0.021, 10.901, 9.331], [0.021, 5.448, 9.331], [5.473, 10.901, 9.331], [5.473, 5.448, 9.331], [0.785, 1.264, 10.332], [0.785, 6.716, 10.332], [6.237, 1.264, 10.332], [6.237, 6.716, 10.332], [4.668, 4.189, 10.332], [4.668, 9.641, 10.332], [10.12, 4.189, 10.332], [10.12, 9.641, 10.332], [3.466, 1.152, 11.317], [3.595, 6.7, 11.326], [9.069, 1.291, 11.603], [8.959, 6.727, 11.457], [1.985, 4.296, 11.493], [1.904, 9.653, 11.5], [7.36, 4.244, 11.349], [7.431, 9.822, 11.548], [0.035, 2.725, 12.432], [0.007, 8.135, 12.391], [5.41, 2.701, 12.24], [5.484, 8.279, 12.343], [2.739, 10.896, 12.469], [2.849, 5.523, 12.431], [8.297, 10.945, 12.61], [8.163, 5.437, 12.402], [1.441, 0.733, 13.521], [1.594, 6.357, 13.432], [7.201, 0.963, 13.716], [6.929, 6.22, 13.46], [4.057, 4.559, 13.369], [3.956, 9.951, 13.372], [9.383, 4.559, 13.351], [9.57, 10.072, 13.523], [3.864, 1.691, 13.883], [4.005, 7.152, 14.073], [9.581, 2.003, 14.484], [9.468, 7.338, 14.484], [1.518, 3.264, 14.938], [1.35, 8.852, 14.573], [6.701, 3.443, 14.223], [7.003, 9.081, 14.282], [0.159, -0.142, 15.565], [-0.037, 5.03, 15.931], [5.435, -0.317, 16.071], [5.52, 5.314, 15.22], [2.941, 2.24, 15.293], [2.649, 7.726, 15.13], [7.992, 2.524, 15.127], [8.179, 8.222, 15.32], [2.563, 0.761, 16.264], [2.022, 6.374, 16.074], [7.441, 1.36, 16.391], [7.216, 7.062, 16.3], [4.176, 3.152, 16.212], [3.571, 8.674, 16.357], [8.415, 3.915, 16.21], [8.893, 9.464, 16.41], [11.812, 7.971, 18.618], [9.277, 7.316, 18.688], [6.652, 6.859, 18.296], [4.079, 6.114, 18.492], [12.478, 5.42, 18.617], [11.226, 10.534, 18.543], [8.633, 9.976, 18.477], [6.06, 9.374, 18.512], [3.452, 8.704, 18.441], [10.662, 13.115, 18.566], [8.013, 12.651, 18.472], [5.434, 11.954, 18.666], [13.757, 11.294, 18.407], [9.938, 4.76, 18.662], [7.417, 15.202, 18.015], [4.824, 14.51, 18.103], [13.209, 13.831, 18.702], [13.545, 7.003, 20.647], [10.936, 6.342, 20.69], [8.317, 5.661, 20.68], [5.905, 4.941, 20.065], [3.37, 4.439, 20.67], [12.897, 9.561, 20.577], [10.306, 8.922, 20.668], [7.723, 8.264, 20.655], [5.234, 7.505, 20.571], [12.222, 12.096, 20.65], [9.644, 11.464, 20.587], [7.105, 10.836, 20.607], [4.533, 10.141, 20.628], [11.598, 14.678, 20.683], [8.981, 14.002, 20.586], [6.445, 13.425, 20.704], [3.89, 12.741, 20.667], [11.944, 7.902, 22.737], [9.378, 7.26, 22.737], [6.812, 6.619, 22.737], [4.246, 5.977, 22.737], [12.585, 5.336, 22.737], [11.302, 10.468, 22.737], [8.736, 9.826, 22.737], [6.171, 9.184, 22.737], [3.605, 8.543, 22.737], [10.661, 13.033, 22.737], [8.095, 12.392, 22.737], [5.529, 11.75, 22.737], [13.868, 11.109, 22.737], [10.019, 4.694, 22.737], [7.454, 14.958, 22.737], [4.888, 14.316, 22.737], [13.227, 13.675, 22.737], [13.547, 6.939, 24.7], [10.982, 6.298, 24.7], [8.416, 5.656, 24.7], [5.85, 5.015, 24.7], [3.284, 4.374, 24.7], [12.906, 9.505, 24.7], [10.34, 8.864, 24.7], [7.774, 8.222, 24.7], [5.208, 7.581, 24.7], [12.264, 12.071, 24.7], [9.699, 11.43, 24.7], [7.133, 10.788, 24.7], [4.567, 10.147, 24.7], [11.623, 14.637, 24.7], [9.057, 13.995, 24.7], [6.491, 13.354, 24.7], [3.926, 12.712, 24.7]]}, "structure_relaxed_by_DFT": {"cell_angstrom": [[10.905, 0.0, 0.0], [0.0, 10.905, 0.0], [0.0, 0.0, 30.2]], "elements": ["O", "O", "O", "O", "O", "O", "O", "O", "Pb", "Pb", "Pb", "Pb", "W", "W", "W", "W", "O", "O", "O", "O", "O", "O", "O", "O", "O", "O", "O", "O", "O", "O", "O", "O", "Pb", "Pb", "Pb", "Pb", "W", "W", "W", "W", "O", "O", "O", "O", "O", "O", "O", "O", "O", "O", "O", "O", "O", "O", "O", "O", "Pb", "Pb", "Pb", "Pb", "W", "W", "W", "W", "O", "O", "O", "O", "O", "O", "O", "O", "O", "O", "O", "O", "O", "O", "O", "O", "Pb", "Pb", "Pb", "Pb", "W", "W", "W", "W", "O", "O", "O", "O", "O", "O", "O", "O", "Pt", "Pt", "Pt", "Pt", "Pt", "Pt", "Pt", "Pt", "Pt", "Pt", "Pt", "Pt", "Pt", "Pt", "Pt", "Pt", "Pt", "Pt", "Pt", "Pt", "Pt", "Pt", "Pt", "Pt", "Pt", "Pt", "Pt", "Pt", "Pt", "Pt", "Pt", "Pt", "Pt", "Pt", "Pt", "Pt", "Pt", "Pt", "Pt", "Pt", "Pt", "Pt", "Pt", "Pt", "Pt", "Pt", "Pt", "Pt", "Pt", "Pt", "Pt", "Pt", "Pt", "Pt", "Pt", "Pt", "Pt", "Pt", "Pt", "Pt", "Pt", "Pt", "Pt", "Pt", "Pt", "Pt", "Pt", "Pt"], "positions_angstrom": [[0.745, 4.11, 5.5], [0.745, 9.562, 5.5], [6.197, 4.11, 5.5], [6.197, 9.562, 5.5], [4.527, 1.806, 5.535], [4.527, 7.258, 5.535], [9.979, 1.806, 5.535], [9.979, 7.258, 5.535], [2.811, 0.134, 6.462], [2.811, 5.586, 6.462], [8.264, 0.134, 6.462], [8.264, 5.586, 6.462], [0.048, 2.879, 6.525], [0.048, 8.331, 6.525], [5.5, 2.879, 6.525], [5.5, 8.331, 6.525], [1.441, 1.945, 7.264], [1.441, 7.398, 7.264], [6.894, 1.945, 7.264], [6.894, 7.398, 7.264], [4.336, 3.741, 7.633], [4.336, 9.194, 7.633], [9.789, 3.741, 7.633], [9.789, 9.194, 7.633], [4.264, 0.895, 8.341], [4.264, 6.348, 8.341], [9.716, 0.895, 8.341], [9.716, 6.348, 8.341], [1.381, 4.74, 8.387], [1.381, 10.192, 8.387], [6.834, 4.74, 8.387], [6.834, 10.192, 8.387], [2.777, 2.765, 9.351], [2.777, 8.217, 9.351], [8.23, 2.765, 9.351], [8.23, 8.217, 9.351], [0.021, 10.901, 9.331], [0.021, 5.448, 9.331], [5.473, 10.901, 9.331], [5.473, 5.448, 9.331], [0.785, 1.264, 10.332], [0.785, 6.716, 10.332], [6.237, 1.264, 10.332], [6.237, 6.716, 10.332], [4.668, 4.189, 10.332], [4.668, 9.641, 10.332], [10.12, 4.189, 10.332], [10.12, 9.641, 10.332], [3.465, 1.155, 11.313], [3.599, 6.701, 11.251], [9.072, 1.36, 11.458], [8.933, 6.707, 11.376], [1.962, 4.314, 11.428], [1.917, 9.592, 11.409], [7.343, 4.196, 11.257], [7.44, 9.785, 11.488], [0.041, 2.726, 12.412], [-0.053, 8.162, 12.346], [5.339, 2.665, 12.273], [5.492, 8.233, 12.34], [2.695, 10.862, 12.397], [2.824, 5.546, 12.368], [8.307, 10.99, 12.463], [8.1, 5.422, 12.305], [1.346, 0.702, 13.325], [1.528, 6.358, 13.362], [7.16, 0.913, 13.578], [6.803, 6.18, 13.288], [4.013, 4.56, 13.288], [3.902, 9.98, 13.377], [9.294, 4.584, 13.321], [9.58, 10.148, 13.373], [3.82, 1.762, 14.02], [3.908, 7.115, 13.917], [9.536, 2.021, 14.4], [9.357, 7.346, 14.368], [1.596, 3.214, 15.03], [1.279, 8.848, 14.472], [6.674, 3.442, 14.149], [6.912, 8.891, 14.51], [0.144, -0.028, 15.464], [-0.227, 5.183, 15.696], [5.425, -0.468, 15.769], [5.44, 5.338, 15.169], [3.022, 2.297, 15.514], [2.554, 7.688, 14.999], [7.95, 2.536, 15.073], [8.225, 8.11, 15.473], [2.623, 0.611, 16.147], [1.926, 6.354, 15.988], [7.364, 1.282, 16.222], [7.176, 6.757, 16.186], [4.423, 3.282, 16.188], [3.566, 8.63, 16.155], [8.309, 3.896, 16.194], [8.981, 9.671, 16.126], [11.949, 7.955, 18.413], [9.605, 7.14, 17.772], [7.043, 6.628, 18.242], [4.416, 6.01, 18.373], [12.762, 5.391, 18.343], [11.33, 10.51, 18.344], [8.817, 9.577, 18.196], [6.208, 9.19, 18.228], [3.636, 8.531, 18.254], [10.753, 13.072, 18.319], [8.238, 12.217, 18.207], [5.569, 11.745, 18.448], [13.889, 11.156, 18.191], [10.182, 4.72, 18.437], [7.62, 14.879, 18.238], [4.983, 14.334, 18.182], [13.283, 13.721, 18.341], [13.644, 6.994, 20.402], [11.052, 6.359, 20.418], [8.505, 5.712, 20.388], [5.984, 5.026, 20.319], [3.401, 4.414, 20.408], [12.962, 9.552, 20.384], [10.372, 8.908, 20.415], [7.864, 8.241, 20.337], [5.317, 7.613, 20.39], [12.317, 12.096, 20.412], [9.716, 11.468, 20.334], [7.197, 10.781, 20.413], [4.597, 10.156, 20.37], [11.723, 14.681, 20.424], [9.122, 14.022, 20.401], [6.568, 13.385, 20.349], [3.982, 12.743, 20.403], [12.012, 7.942, 22.483], [9.446, 7.3, 22.483], [6.88, 6.659, 22.483], [4.314, 6.018, 22.483], [12.653, 5.376, 22.483], [11.37, 10.508, 22.483], [8.804, 9.866, 22.483], [6.239, 9.225, 22.483], [3.673, 8.583, 22.483], [10.729, 13.074, 22.483], [8.163, 12.432, 22.483], [5.597, 11.791, 22.483], [13.936, 11.149, 22.483], [10.087, 4.735, 22.483], [7.522, 14.998, 22.483], [4.956, 14.356, 22.483], [13.295, 13.715, 22.483], [13.615, 6.98, 24.446], [11.05, 6.338, 24.446], [8.484, 5.697, 24.446], [5.918, 5.055, 24.446], [3.352, 4.414, 24.446], [12.974, 9.545, 24.446], [10.408, 8.904, 24.446], [7.842, 8.262, 24.446], [5.276, 7.621, 24.446], [12.332, 12.111, 24.446], [9.767, 11.47, 24.446], [7.201, 10.828, 24.446], [4.635, 10.187, 24.446], [11.691, 14.677, 24.446], [9.125, 14.036, 24.446], [6.559, 13.394, 24.446], [3.994, 12.753, 24.446]]}, "run_times": ["search of a film's placings with PET-MAD (164 atoms): 279 s on 16 vCPUs (AMD EPYC).", "r²SCAN+rVV10 relaxation of a slab, 6 runs (68 to 164 atoms): 111 to 4,892 s each on 16 vCPUs (AMD EPYC, Intel Xeon).", "r²SCAN+rVV10 levels of a slab (164 atoms): 206 s on 16 vCPUs (AMD EPYC)."]}